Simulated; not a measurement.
{"formula": "ScRuAl", "space_group": "Pnma", "property": "relaxed structure and formation energy", "method": {"name": "r²SCAN", "program": "dft", "known_error": "On alloys and other crystals with few anions or none in our tests, it missed measured formation enthalpies by 0.05 eV per atom and volumes by 1.5% on average. Its competing phases and elements may have used any of our builds. Put on one zero, their energies agreed within 0.13 meV per atom in nine of ten, but about one magnetic run in fifty ended in another state."}, "notes": ["A learned potential took the relaxation's first steps, and DFT finished it. No distortion of lower symmetry was looked for, except any that an order of spins or orbitals brings, so the crystal may be unstable against one.", "The hull is built from a list of measured and predicted phases of these elements, in the same method. Most of those were relaxed by a learned potential and then loosely by DFT, which in a few left the potential's cell as it was.", "In our tests the cohesive energies of 22 transition metals missed by 0.4 eV per atom on average, and a compound carries its elements' errors in proportion.", "The states at the Fermi level are averaged over about 0.1 eV.", "The formation energy is relative to hcp Sc (ferromagnetic in r²SCAN, unlike the real metal; the moments lower that metal by about 40 meV per Sc atom), hcp Ru and fcc Al."], "values": {"formation_energy_eV_per_atom": -0.635, "energy_above_hull_meV_per_atom": 58, "cohesive_energy_eV_per_atom": 5.27, "band_gap_eV": 0.0, "states_at_fermi_level_per_eV_per_atom": 0.58, "unenhanced_sommerfeld_coefficient_mJ_per_K2_per_mol_of_atoms": 1.36, "density_g_per_cm3": 5.69, "volume_Å3_per_atom": 16.83, "magnetic_order": "none", "dimensions_of_bonding": 3, "is_polar": false, "nearest_neighbours_Å": {"Ru–Al": 2.56, "Sc–Ru": 2.76}, "neighbours": {"Sc": "5 Ru (2 at 2.76, 2 at 2.77 and 1 at 2.93 Å), 6 Al at 3.04 to 3.20 Å and 4 Sc (2 at 3.32 and 2 at 3.52 Å)", "Ru": "4 Al (2 at 2.56 and 2 at 2.57 Å) and 5 Sc (2 at 2.76, 2 at 2.77 and 1 at 2.93 Å)", "Al": "4 Ru (2 at 2.56 and 2 at 2.57 Å), 2 Al at 2.76 Å and 6 Sc at 3.04 to 3.20 Å [distorted cuboctahedron]"}, "shortest_distances_of_other_pairs_Å": {"Ru–Ru": 3.65}, "lowest_mixture_of_other_formulas": [{"formula": "Sc6Ru5Al7", "space_group": "P6_3/mcm", "share_of_atoms": 0.583, "formation_energy_eV_per_atom": -0.714, "structure_is_by_analogy": true}, {"formula": "Sc6Ru5Al", "space_group": "Immm", "share_of_atoms": 0.278, "formation_energy_eV_per_atom": -0.613, "structure_is_from": "Alexandria"}, {"formula": "Ru2Al3", "space_group": "I4/mmm", "share_of_atoms": 0.139, "formation_energy_eV_per_atom": -0.766, "structure_is_from": "the Materials Project"}], "energy_above_that_mixture_meV_per_atom": 58}, "structure": {"cell": {"a": 6.528, "b": 3.886, "c": 7.96}, "sites": [["Sc", "4c", 0.0336, 0.25, 0.167], ["Ru", "4c", 0.2651, 0.25, 0.8523], ["Al", "4c", 0.1391, 0.25, 0.547]], "relaxed_in": "r²SCAN", "before_relaxation": {"source": "a calculated one from the Alexandria database", "space_group": "Pnma", "cell": {"a": 6.567, "b": 3.958, "c": 7.885}, "sites": [["Sc", "4c", 0.0332, 0.25, 0.1698], ["Ru", "4c", 0.263, 0.25, 0.8605], ["Al", "4c", 0.1408, 0.25, 0.5511]]}}, "notes_on_the_results": {"notes": ["Another structure of this formula, one from OQMD in space group I4mm, lies 56 meV per atom below the crystal. That structure has a formation energy of −0.691 eV per atom and 16.3 Å³ per atom, and is listed with 3 atoms in its primitive cell. On its own mesh of k-points, that structure's gap is zero in r²SCAN.", "No lower state came from starting with parallel or opposed spins."]}, "run_times": {"relaxation_and_ground_state": ["The learned potential PET-MAD, first guess at the structure, which DFT may not use (12 atoms): 16 s on 4 vCPUs (AMD EPYC).", "r²SCAN single point, 9 runs (12 atoms): from 10 s (168 k-points, light settings) to 56 s (168 k-points, spin-polarised, light settings) on 4 vCPUs (Intel Xeon), summing to 4.3 min.", "r²SCAN single point, 4 runs: from 11 s (12 atoms, 480 k-points) to 28 s (24 atoms, 96 k-points, spin-polarised, light settings) on 16 vCPUs (Intel Xeon), summing to 75 s.", "r²SCAN relaxation, 2 runs (12 atoms, 6 steps): 13 s (200 k-points) and 25 s (480 k-points) on 16 vCPUs (Intel Xeon).", "r²SCAN single point with band energies (12 atoms, 240 k-points, bands at 204 k-points): 12 s on 16 vCPUs (Intel Xeon).", "Together these used 51 vCPU-minutes."]}}